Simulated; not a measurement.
{"step": "Si–H → bare Si + H on a nearby anion", "site": "a dangling bond on Si, backed by three N", "place": "1.0 Å into the amorphous Si₃N₄ from interface 2, the N face, (000-1), of GaN under Si₃N₄", "stack": "Si₃N₄ on the polar faces of GaN", "series": ["the step X–H → bare X + H on a nearby anion (X is the site's own atom), at the dangling bonds in a stack of Si₃N₄ on the polar faces of GaN", "X–H → bare X + H on a nearby anion (X is the site's own atom), at the dangling bond that H168 leaves in a stack of Si₃N₄ on the polar faces of Al₀.₂₅Ga₀.₇₅N, and in stacks of the same bonding, by the channel's share of Al"], "model": "The clean cell has 292 atoms and is 11.5 × 11.5 Å in the plane. It repeats 12 Å of GaN and 11 Å of amorphous Si₃N₄, with no vacuum. In the plane the GaN has r²SCAN's lattice constant (a = 3.184 Å). The film is one small network of about 3.0 g/cm³, which stands in for the glass. 10% of its atoms are H, which its band edges and permittivity leave out. Interface 1 has 13 Ga–N bonds to the film. Interface 2 has seven N–Si bonds to the film, with three threefold N atoms left unbonded to it. Both faces' bonding was chosen by counting electrons, to fill every bond and to offset the crystal's polarisation. In r²SCAN the highest filled level, which lies mostly on N in the film, is 0.4 eV over the channel's valence edge. The cell has one twofold N atom, five fourfold N atoms and one fivefold Si atom. The cell is one of 48 networks that were annealed by switching bonds under a model of springs, with 21 H atoms on chosen sorts of site. The learned potential PET-MAD relaxed the lowest, and r²SCAN chose among eight for a low energy, a clean gap, a small field in the channel and a usual density. The cell was aged until 47 anneals and pushes with PET-MAD proposed nothing that r²SCAN put 0.01 eV lower. r²SCAN then relaxed its atoms and its period. A real interface has many local structures, and this is only one.", "method": "Plane-wave PAW DFT in our DFT code, with waves that fade out about a cutoff of 510 eV and end at 561, the one k-point (¼, ¼, ¼) and 0.01 eV of Gaussian smearing. A model of springs sketched routes for this step, with its possible partners and the sides from which they meet. PET-MAD and another learned potential followed those, and proposed 6 routes. The meta-GGA r²SCAN took a single point at each one's top, and relaxed the ends of each, with all atoms free in a fixed lattice. It ran a climbing-image nudged elastic band of five inner images on 1 of them. The screened hybrid HSE06 then relaxed that route's ends and band again. The values in the double range-separated hybrid HISS are single points on HSE06's structures. The values in the GGA RPBE are single points on r²SCAN's structures. The periodic images of each stage's fitted dipole are removed by this study's own model of layered dielectrics. Every functional's start, top and end were solved with a search for lower electronic states. This is one step at one site of one model, and another mechanism can be lower. The energies have no vibrations, tunnelling or temperature.", "known_errors": "Against 10 measured activation energies of H₂'s reaction with dangling bonds and of the H's loss, with zero-point terms, HSE06 was 0.35 eV off on average (16% of their size). That missed our marks, but beat predicting no change between like cases. The others' mean misses were: HISS 0.36 eV (17%), r²SCAN 0.39 eV (18%). At the Si and Ge of a channel, its barriers counted from H₂ in the gas were on average 0.33 eV too low (21%), and its energies to free an H atom 0.48 eV too high (18%). Some of the measured barriers count from H₂ dissolved in the oxide, which could move that first error by 0.1 eV (6%) either way. Those are all in Si, SiGe, SiC or SiO₂, and no other material's, passivant's or step's energy was checked. In 162 cases drawn at random, a wider search from another seed found a top over 0.1 eV lower in r²SCAN for 11, by up to 1.05 eV (65% of its barrier). In 124 cases, VASP's r²SCAN barrier on the same structures differed by 0.01 eV on average (0.9%).", "notes": ["In HSE06 and r²SCAN the step between the relaxed ends differs from its name, as Si167–N248 also breaks and N179–Si189 also forms."], "conventions": "The reaction energy is the end's less the start's. Each is this route's own local minimum, with the reactants or the products side by side, and their lowest form can lie well under it. Atoms keep their numbers in the clean stack, but for added ones and the site's own H, which follow those, and z runs across the layers. Each near atom is given in one periodic image, so a bond may cross the cell's edge. An IAO charge is an atom's charge in our DFT code's intrinsic atomic orbitals.", "bonds_in_HSE06": {"broken": ["Si167–N248", "Si167–H293", "Si189–N273"], "formed": ["N179–Si189", "N273–H293"]}, "barrier_eV": {"HSE06": 1.93, "HISS": 2.1, "r²SCAN": 1.85, "RPBE": 1.81}, "reverse_barrier_eV": {"HSE06": 0.68, "HISS": 0.78, "r²SCAN": 0.54, "RPBE": 0.47}, "reaction_energy_eV": {"HSE06": 1.25, "HISS": 1.32, "r²SCAN": 1.31, "RPBE": 1.34}, "agreement_of_the_functionals": {"spread_of_the_barrier": "0.29 eV, or 15% of HSE06's barrier", "all_give_the_reaction_energy_one_sign": true}, "paths": {"HSE06": {"distance_along_it_angstrom": [0.0, 0.6, 1.21, 1.77, 2.42, 3.09, 3.85], "uncorrected_energy_eV": [0.0, 0.14, 0.46, 0.9, 1.93, 1.41, 1.25], "lengths_angstrom": {"Si167–N248": [1.8, 1.8, 1.84, 1.87, 1.99, 2.34, 2.83], "Si167–H293": [1.48, 1.47, 1.47, 1.47, 1.69, 2.16, 2.52], "N179–Si189": [3.4, 3.3, 2.94, 2.7, 2.62, 2.39, 2.11], "Si189–N273": [1.91, 2.07, 2.66, 2.95, 3.06, 3.23, 3.33], "N273–H293": [2.68, 2.66, 2.58, 2.15, 1.38, 1.04, 1.03]}}, "r²SCAN": {"distance_along_it_angstrom": [0.0, 0.64, 1.23, 1.86, 2.46, 3.13, 3.85], "uncorrected_energy_eV": [0.0, 0.17, 0.42, 0.96, 1.85, 1.43, 1.31], "lengths_angstrom": {"Si167–N248": [1.8, 1.81, 1.84, 1.88, 2.0, 2.31, 2.82], "Si167–H293": [1.48, 1.47, 1.47, 1.48, 1.69, 2.18, 2.52], "N179–Si189": [3.39, 3.24, 2.89, 2.63, 2.57, 2.37, 2.13], "Si189–N273": [1.91, 2.16, 2.71, 3.01, 3.1, 3.24, 3.31], "N273–H293": [2.69, 2.67, 2.6, 2.08, 1.38, 1.04, 1.03]}}}, "hydrogen's_vibrations_in_r²SCAN": {"moving_atoms_with_all_others_held": ["H293"], "harmonic_modes_per_cm": {"start": [788, 937, 2192], "top": ["1161i", 1002, 1560], "end": [645, 1249, 3109]}, "zero_point_energy_to_add_eV": {"barrier": {"H": -0.084, "D": -0.059}, "reverse_barrier": {"H": -0.151, "D": -0.107}, "reaction_energy": {"H": 0.067, "D": 0.048}}}, "rates": {"about": "Estimates as (kT/h) exp(−barrier/kT), with any zero-point term above, and with no entropy or tunnelling. They are for atoms that already lie as at that end, so the supply of a reactant isn't in them. A barrier under 0.15 eV has none, nor has a path with no top between its ends, or an end that is held or that lies over a dip. The isotope ratio is from the harmonic partition functions of the modes above. An error of 0.1 eV is a factor of 18 at 125 °C, and of 6 at 400 °C.", "forward at 125 °C": {"log10_per_second": {"HSE06": -10.4, "HISS": -12.6, "r²SCAN": -9.4, "RPBE": -8.9}, "spread_in_decades": 3.7, "rate_over_that_with_D_for_every_moving_H": 2.2}, "forward at 400 °C": {"log10_per_second": {"HSE06": -0.7, "HISS": -1.9, "r²SCAN": -0.1, "RPBE": 0.2}, "spread_in_decades": 2.1, "rate_over_that_with_D_for_every_moving_H": 1.7}, "reverse at 125 °C": {"log10_per_second": {"HSE06": 6.2, "HISS": 5.0, "r²SCAN": 8.0, "RPBE": 8.9}, "spread_in_decades": 3.9, "rate_over_that_with_D_for_every_moving_H": 3.9}, "reverse at 400 °C": {"log10_per_second": {"HSE06": 9.2, "HISS": 8.4, "r²SCAN": 10.2, "RPBE": 10.8}, "spread_in_decades": 2.4, "rate_over_that_with_D_for_every_moving_H": 2.4}}, "electrons_in_HSE06": {"gap of GaN, eV": 3.21, "start": {"iao_charges": {"H293": -0.17, "Si167": 1.28, "N273": -1.07}}, "top": {"iao_charges": {"H293": 0.13, "Si167": 0.89, "N273": -1.07}, "localised orbitals over the valence edge of GaN": [{"eV": 1.57, "spin": "both", "filling": 1.0, "largest_shares": {"Si167": 0.23, "N273": 0.2, "H293": 0.18, "N8": 0.06}}]}, "end": {"iao_charges": {"H293": 0.3, "Si167": 0.73, "N273": -1.02}, "localised orbitals over the valence edge of GaN": [{"eV": 1.17, "spin": "both", "filling": 1.0, "largest_shares": {"Si167": 0.45, "N8": 0.1}}, {"eV": 4.77, "spin": "both", "filling": 0.0, "largest_shares": {"Si167": 0.31, "Si189": 0.06, "N248": 0.05}}]}}, "ends_in_HSE06": {"start": [{"atom": "H293", "bonds_angstrom": {"Si167": 1.477}}, {"atom": "Si167", "bonds_angstrom": {"H293": 1.477, "N259": 1.752, "N8": 1.752, "N248": 1.802}, "bond_angles_degrees": [103.8, 106.7, 109.6, 111.2, 111.4, 113.8]}, {"atom": "N273", "bonds_angstrom": {"Si195": 1.729, "Si227": 1.827, "Si189": 1.907}, "bond_angles_degrees": [79.9, 122.8, 157.0]}], "end": [{"atom": "H293", "bonds_angstrom": {"N273": 1.028}}, {"atom": "Si167", "bonds_angstrom": {"N259": 1.764, "N8": 1.777}, "bond_angles_degrees": [108.5]}, {"atom": "N273", "bonds_angstrom": {"H293": 1.028, "Si227": 1.745, "Si195": 1.751}, "bond_angles_degrees": [105.1, 108.0, 138.0]}]}, "near_atoms_in_HSE06_angstrom": {"start": {"H293": [-0.11, 0.53, 1.09], "N273": [-0.17, -0.69, -1.3], "Si167": [0.19, -0.87, 1.47], "Si195": [-0.7, -2.23, -0.72], "Si227": [-1.32, 0.69, -1.65], "N259": [-1.08, -1.96, 0.94], "N252": [1.9, 1.27, -1.23], "N248": [1.76, -1.29, 0.7], "N271": [-0.7, 2.34, -1.21], "Si189": [1.51, -1.54, -1.04], "Si212": [0.9, 2.54, -1.76], "N8": [0.24, -0.83, 3.22], "H163": [-0.59, 2.32, 2.34], "N288": [-3.03, 0.27, -1.21], "Si165": [2.33, 0.4, -2.68], "N235": [0.8, -3.11, -1.11], "H166": [1.21, 0.46, -3.63], "H174": [2.36, 1.71, 2.37], "N250": [-1.78, -3.3, -1.36], "N239": [-1.54, 1.11, -3.37], "Ga23": [-1.14, 0.45, 3.87], "N11": [-0.63, 2.27, 3.36], "N283": [-2.1, -1.59, -3.27], "Ga20": [-0.2, -2.64, 3.86], "N179": [4.05, -3.38, -2.35]}, "top, those over 0.1 Å from the start": {"H293": [0.0, 0.0, 0.0], "N273": [-0.42, -0.48, -1.23], "Si167": [0.29, -0.85, 1.43], "Si195": [-0.6, -2.12, -0.79], "Si227": [-1.48, 0.78, -1.69], "N259": [-0.93, -2.02, 0.92], "N248": [1.98, -1.61, 0.69], "Si189": [2.1, -2.18, -0.9], "N288": [-3.16, 0.34, -1.25], "Si165": [2.25, 0.29, -2.57], "N235": [0.82, -3.17, -1.2], "H166": [1.13, 0.3, -3.53], "N250": [-1.66, -3.28, -1.41], "N239": [-1.63, 1.15, -3.41], "N179": [4.0, -3.4, -2.22]}, "end, those over 0.1 Å from the start": {"H293": [0.42, -0.07, -0.88], "N273": [-0.38, -0.52, -1.33], "Si167": [-0.04, -0.61, 1.54], "Si195": [-0.46, -2.17, -0.74], "Si227": [-1.49, 0.78, -1.71], "N259": [-0.97, -1.98, 0.92], "N248": [2.27, -1.86, 0.46], "Si189": [2.35, -2.41, -1.09], "N288": [-3.14, 0.33, -1.24], "Si165": [2.28, 0.28, -2.64], "N235": [0.89, -3.23, -1.26], "H166": [1.15, 0.36, -3.59], "N250": [-1.59, -3.28, -1.41], "N239": [-1.64, 1.16, -3.42], "N179": [3.89, -3.4, -2.13]}}, "run_times": ["r²SCAN relaxation in our DFT code (292 atoms): 60 s on 16 vCPUs (AMD EPYC).", "r²SCAN single point with a search for lower states in our DFT code, 4 runs (292 atoms): 124 to 925 s each on 16 vCPUs (AMD EPYC, Intel Xeon).", "sketches of the reaction's routes from a model of springs: 4 s on 2 vCPUs (AMD EPYC).", "searches for saddles and their ends with a learned potential, and not DFT (292 atoms): 24 s on one shared H100.", "r²SCAN single point in our DFT code, 6 runs (292 atoms): 67 to 154 s each on 16 vCPUs (AMD EPYC 9755, Intel Xeon).", "r²SCAN relaxation of a reaction's end in our DFT code, 12 runs (292 atoms): 71 to 419 s each on 16 vCPUs (AMD EPYC, AMD EPYC 9755, Intel Xeon).", "search of the reaction's routes with the learned potential PET-MAD (292 atoms): 1,341 s on 16 vCPUs (AMD EPYC).", "r²SCAN elastic band in our DFT code (292 atoms): 1,047 s on 16 vCPUs (AMD EPYC).", "HSE06 relaxation in our DFT code (292 atoms): 520 s on 16 vCPUs (AMD EPYC).", "HSE06 single point with a search for lower states in our DFT code (292 atoms): 599 s on 32 vCPUs (AMD EPYC).", "HSE06 relaxation of a reaction's end in our DFT code, 2 runs (292 atoms): 495 to 637 s each on 16 vCPUs (Intel Xeon).", "HSE06 elastic band in our DFT code (292 atoms): 4,024 s on 32 vCPUs (Intel Xeon).", "HSE06 single point with a search for lower states in our DFT code, 3 runs (292 atoms): 39 to 44 s each on one H100.", "HISS single point with a search for lower states in our DFT code, 3 runs (292 atoms): 54 to 66 s each on one H100.", "HISS single point with a search for lower states in our DFT code (292 atoms): 620 s on 32 vCPUs (AMD EPYC).", "RPBE single point with a search for lower states in our DFT code, 4 runs (292 atoms): 113 to 344 s each on 16 vCPUs (AMD EPYC, Intel Xeon).", "r²SCAN displacements of hydrogen in our DFT code, 3 runs (292 atoms): 281 to 435 s each on 16 vCPUs (AMD EPYC, Intel Xeon)."]}